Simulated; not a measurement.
{"title": "First ligand exchange, on β-Si₃N₄(0001) with 6.0 NH₂ and 6.0 NH per nm²: SiMe₃Cl binds at N–H and loses Cl as HCl", "sort": "first ligand exchange", "process": "Steps of this sort occur in an inhibitor's adsorption for area-selective deposition. These molecules and this surface are one of many combinations that were calculated for comparison, and need not be a working process.", "equation": "N–H* + SiMe₃Cl → N–SiMe₃* + HCl", "notation": "A star marks what is bound to the surface. Me is methyl.", "surface": "β-Si₃N₄(0001) with 6.0 NH₂ and 6.0 NH per nm²", "molecules": ["SiMe₃Cl, chlorotrimethylsilane", "HCl, hydrogen chloride"], "series": [{"series": "on several surfaces: SiMe₃Cl binds at X–H and loses Cl as HCl", "what_changes": "the surface", "here": "β-Si₃N₄(0001) with 6.0 NH₂ and 6.0 NH per nm²"}, {"series": "on β-Si₃N₄(0001) with 6.0 NH₂ and 6.0 NH per nm²: SiMe₃L binds at N–H and loses L as HL", "what_changes": "the ligand L", "here": "Cl"}, {"series": "on β-Si₃N₄(0001) with 6.0 NH₂ and 6.0 NH per nm²: a precursor of Si binds at N–H and loses Cl as HCl", "what_changes": "the rest of the precursor", "here": "SiMe₃Cl"}, {"series": "on β-Si₃N₄(0001) with 6.0 NH₂ and 6.0 NH per nm²: SiMe₃Cl binds at N–H and loses L as HL", "what_changes": "which ligand L reacts", "here": "Cl"}], "method": {"slab": "The slab was cut from the bulk crystal, with five atomic planes. Its lowest layers are held at the bulk's places, and their cut bonds are capped with H. Its top was annealed with the learned potential PET-MAD-S 1.6, and r²SCAN+rVV10 then chose among several forms. The cell has r²SCAN+rVV10's own lattice constants. The crystal's own narrow channels run straight through the slab, to its held back. For this record DFT relaxed all but the 60 held atoms of the slab's 159 (Si₄₅N₆₉H₄₅), in a periodic cell of 13.16 by 13.16 Å at 120° (1.50 nm²) that is 27.5 Å high.", "dft": "Plane-wave PAW DFT in our DFT code, with a cutoff of 510 eV (around which the plane waves fade out), the Γ point alone, Gaussian smearing of 0.01 eV and a dipole correction. Each gas is one molecule in a box, at the same cutoff. Structures were converged on r²SCAN+rVV10's own forces, to 0.03 eV/Å unless a doubt says otherwise, by our optimiser, in which a learned potential only chooses the next point. Each energy is then a single point with a search for lower electronic states, magnetic ones included. The values in HSE06-D3(BJ), rev-vdW-DF2, RPBE and ωB97M-V are such single points on r²SCAN+rVV10's structures, and not those methods' own minima or saddles. RPBE has no dispersion term, so can put a state that dispersion binds, as it does a large adsorbed molecule, far too high.", "search": "Paths were searched with the potential PET-MAD (PET-MAD-S 1.6, learned from r²SCAN without spin), with D3(BJ) added. From 8 choices of reacting atoms it relaxed 213 poses with the bonds half made, tried to climb from 34 of them to saddles, and drove the bonds from 20 other starts, and found 32 paths, repeats included. The choices were of these sorts: at an NH₂ bonded to one Si, with that group's own hydrogen; at an NH₂ bonded to one Si, with the proton brought to an NH bonded to two Si; at an NH₂ bonded to one Si, with the proton brought to an NH₂ bonded to one Si; at an NH bonded to two Si, with that group's own hydrogen; at an NH bonded to two Si, with the proton brought to an NH₂ bonded to one Si; at an NH bonded to two Si, with the proton brought to an NH bonded to two Si. A second learned potential made 170 further searches for saddles and relaxed 200 poses of the adsorbed gas. 9 of the lowest paths were then tried in DFT. The record gives one that runs downhill from the gas if there is one, and otherwise the lowest, preferring those without side reactions. Each saddle has a negative curvature in DFT, and was followed down on both sides. A lower path, or another reaction altogether, may exist. Any barrier between the gas and the path's start wasn't searched for in DFT.", "clusters": "A value “on a cluster” is the slab's in ωB97M-V, plus the named method's less ωB97M-V's on C3H14ClNSi2, which is cut from each structure around the reacting atoms, with H on its 3 cut bonds. A gas is its own cluster. Those runs are our DFT code's, all-electron and scalar-relativistic, with the functionals in x2c-TZVPPall with added diffuse functions, and with no counterpoise correction. CCSD(T) is on restricted Hartree–Fock orbitals, with a frozen core and frozen natural orbitals, in x2c-TZVPPall, and MP2 adds the step to x2c-QZVPPall with diffuse functions, without extrapolating. Whatever the cluster leaves out, such as most of a molecule's binding by dispersion, stays the hybrid's. As a test of the cut, the change from r²SCAN+rVV10 to ωB97M-V in the barrier differs by 0.01 eV between cluster and slab, or 1% of that value.", "zero_point_terms": "They are harmonic, from the vibrations of 18 atoms at and around the reacting bonds, with all the others held. Each is for r²SCAN+rVV10's own states, and needn't suit a method whose value is between others.", "warnings": "The optimiser's points go through the program's interface for dynamics, which can warn of a trajectory's energy whenever the search jumps to an unrelated structure. A real change of electronic state at a given structure shows against its single point, and is then listed as a doubt."}, "known_errors": ["This sort of step missed our check against measurements. Against 4 measured apparent activation energies, of silanes with silica's OH and of water with Al–CH₃, with zero-point terms added, r²SCAN+rVV10 was off by 0.27 eV on average (31% of their mean size), and too low in 2. On the same structures the error was 0.26 eV (30%) in HSE06-D3(BJ), 0.28 eV (33%) in rev-vdW-DF2, 0.48 eV (56%) in RPBE. Of 5 differences over 0.3 eV between those cases, r²SCAN+rVV10 had the right sign in 3, and was off by 0.45 eV (55%) on average. One reference was measured in supercritical CO₂, and one is our slope through two measured rates. No barrier of a metal precursor, or on a nitride, was checked. As a rough test of energies, one molecule's ligand exchanges in r²SCAN+rVV10 released this share of a whole cycle's measured heat, which includes the film's condensation: 72% for Al₂O₃.", "In 97 random steps of this kind, searched with one potential, a second search with twice the tries found a path more than 0.1 eV lower, or one with no barrier, in 16, where barriers averaged 0.9 eV. Three slower ones hadn't ended, and neither search can find a mechanism that wasn't among its routes.", "On our structures, mostly of non-metals, VASP's single points repeated 133 of r²SCAN+rVV10's barriers to 0.008 eV on average (1% of their mean size), and 159 reaction energies to 0.012 eV (1%). A finer k-mesh moved such values by under 0.01 eV on average (under 1%), and by 0.17 eV at most.", "Energies are electronic ones, extrapolated to no smearing, with no zero-point, thermal or entropy terms and no spin–orbit coupling. They hold for this slab and coverage, and the slab's size wasn't varied for this case."], "reacting_bonds": {"site_and_mechanism": "at an NH₂ bonded to one Si, with that group's own hydrogen", "bonds_to_form": ["Si160–N134"], "bonds_to_break": ["N134–H137", "Si160–Cl173"], "pairs_that_the_search_drew_together": ["H137–Cl173"]}, "outcome": "Two saddles were found on the path.", "values": [{"quantity": "barrier", "definition": "The energy of saddle 2 less that of the adsorbed complex. It's the path's largest rise from a minimum to a later saddle. The path itself starts 0.08 eV above the latter, and no barrier between those two was calculated.", "eV": {"r²SCAN+rVV10": 1.04, "CCSD(T) on a cluster": 1.06, "HSE06-D3(BJ)": 1.02, "rev-vdW-DF2": 1.04, "RPBE": 1.66, "ωB97M-V": 1.1}, "agreement": "The slab's 4 methods with dispersion span 0.08 eV, or 8% of r²SCAN+rVV10's value.", "zero_point_term_to_add_eV": {"r²SCAN+rVV10": -0.07}}, {"quantity": "saddle's energy from the gas", "definition": "The energy of saddle 2 less that of the reactants apart. It's negative where the saddle lies below the gas's level.", "eV": {"r²SCAN+rVV10": 0.6, "CCSD(T) on a cluster": 0.59, "HSE06-D3(BJ)": 0.5, "rev-vdW-DF2": 0.64, "RPBE": 1.83, "ωB97M-V": 0.63}, "agreement": "The slab's 4 methods with dispersion agree on the sign, and span 0.14 eV, or 23% of r²SCAN+rVV10's value. RPBE, without dispersion, has the same sign as r²SCAN+rVV10.", "zero_point_term_to_add_eV": {"r²SCAN+rVV10": -0.03}}, {"quantity": "reverse barrier, out of an earlier well", "definition": "The energy of saddle 1 less that of intermediate 1. It's the largest such rise on the way back from the path's end. In RPBE, another of the path's saddles or minima gives a larger value, which is the one given. Intermediate 1 comes before the step's own change is complete, and from the path's end back to it the largest rise is only 0.40 eV in r²SCAN+rVV10.", "eV": {"r²SCAN+rVV10": 0.55, "CCSD(T) on a cluster": 0.51, "HSE06-D3(BJ)": 0.61, "rev-vdW-DF2": 0.53, "RPBE": 0.74, "ωB97M-V": 0.53}, "agreement": "The slab's 4 methods with dispersion span 0.08 eV, or 15% of r²SCAN+rVV10's value.", "zero_point_term_to_add_eV": {"r²SCAN+rVV10": -0.01}}, {"quantity": "largest rise", "definition": "Each method's own largest rise from one state to a later one, between the reactants and the products, among the states that it calculated. In r²SCAN+rVV10 it's from the adsorbed complex to saddle 2.", "eV": {"r²SCAN+rVV10": 1.04, "CCSD(T) on a cluster": 1.06, "HSE06-D3(BJ)": 1.02, "rev-vdW-DF2": 1.04, "RPBE": 1.83, "ωB97M-V": 1.1}, "agreement": "The slab's 4 methods with dispersion span 0.08 eV, or 8% of r²SCAN+rVV10's value.", "zero_point_term_to_add_eV": {"r²SCAN+rVV10": -0.07}}, {"quantity": "adsorption energy", "definition": "The energy of the adsorbed complex less that of the reactants apart. It's negative where the gas binds, before it reacts. Only places near the reacting sites were searched.", "eV": {"r²SCAN+rVV10": -0.44, "CCSD(T) on a cluster": -0.47, "HSE06-D3(BJ)": -0.52, "rev-vdW-DF2": -0.4, "RPBE": 0.16, "ωB97M-V": -0.47}, "agreement": "The slab's 4 methods with dispersion agree on the sign, and span 0.12 eV, or 27% of r²SCAN+rVV10's value. RPBE, without dispersion, has the opposite sign to r²SCAN+rVV10.", "zero_point_term_to_add_eV": {"r²SCAN+rVV10": 0.03}}, {"quantity": "reaction energy", "definition": "The energy of the products apart less that of the reactants apart. It's negative where the step releases energy. The surface after was relaxed from this path's end, and may not be in its lowest form.", "eV": {"r²SCAN+rVV10": 0.34, "CCSD(T) on a cluster": 0.21, "HSE06-D3(BJ)": 0.2, "rev-vdW-DF2": 0.35, "RPBE": 0.99, "ωB97M-V": 0.27}, "agreement": "The slab's 4 methods with dispersion agree on the sign, and span 0.15 eV, or 44% of r²SCAN+rVV10's value. RPBE, without dispersion, has the same sign as r²SCAN+rVV10.", "zero_point_term_to_add_eV": {"r²SCAN+rVV10": -0.1}}, {"quantity": "reaction energy before anything leaves", "definition": "The energy of the path's end less that of the reactants apart.", "eV": {"r²SCAN+rVV10": 0.2, "CCSD(T) on a cluster": 0.09, "HSE06-D3(BJ)": 0.03, "rev-vdW-DF2": 0.23, "RPBE": 1.09, "ωB97M-V": 0.15}, "agreement": "The slab's 4 methods with dispersion agree on the sign, and span 0.20 eV, or 100% of r²SCAN+rVV10's value. RPBE, without dispersion, has the same sign as r²SCAN+rVV10.", "zero_point_term_to_add_eV": {"r²SCAN+rVV10": -0.08}}, {"quantity": "desorption energy of what leaves", "definition": "The energy of the products apart less that of the path's end. It includes the surface's relaxation afterwards, and no barrier to it was searched for.", "eV": {"r²SCAN+rVV10": 0.13, "CCSD(T) on a cluster": 0.12, "HSE06-D3(BJ)": 0.16, "rev-vdW-DF2": 0.12, "RPBE": -0.09, "ωB97M-V": 0.12}, "agreement": "The slab's 4 methods with dispersion agree on the sign, and span 0.04 eV, or 31% of r²SCAN+rVV10's value. RPBE, without dispersion, has the opposite sign to r²SCAN+rVV10.", "zero_point_term_to_add_eV": {"r²SCAN+rVV10": -0.02}}], "rate_constants": {"about": "log₁₀ of rates in s⁻¹ over one saddle at one site, by harmonic transition-state theory. Each takes its method's energies, and r²SCAN+rVV10's quantum vibrations of the atoms that the zero-point terms cover, with those under 50 cm⁻¹ raised to that. The spread is that of the methods with dispersion. It isn't the whole error, since tunnelling, other paths, anharmonic motion and the other atoms' entropy are left out. None is given where a barrier is too low for the theory, or from a molecule that the method binds by under 3kT. They haven't been checked against measurements, and aren't rates of growth or etching.", "tables": [{"of": "From the gas over saddle 2. It's for a free site and an ideal gas at 1 Torr, and holds while adsorbed molecules mostly desorb again. None is given where they would mostly fill the site.", "rates": [{"celsius": 100, "log10_per_second": {"r²SCAN+rVV10": -8.5, "CCSD(T) on a cluster": -8.4, "HSE06-D3(BJ)": -7.1, "rev-vdW-DF2": -8.9, "RPBE": -25.0, "ωB97M-V": -8.8}, "spread_in_decades": 1.8}, {"celsius": 200, "log10_per_second": {"r²SCAN+rVV10": -6.9, "CCSD(T) on a cluster": -6.7, "HSE06-D3(BJ)": -5.8, "rev-vdW-DF2": -7.2, "RPBE": -19.9, "ωB97M-V": -7.1}, "spread_in_decades": 1.4}, {"celsius": 300, "log10_per_second": {"r²SCAN+rVV10": -5.8, "CCSD(T) on a cluster": -5.7, "HSE06-D3(BJ)": -4.9, "rev-vdW-DF2": -6.0, "RPBE": -16.5, "ωB97M-V": -6.0}, "spread_in_decades": 1.1}, {"celsius": 400, "log10_per_second": {"r²SCAN+rVV10": -5.0, "CCSD(T) on a cluster": -4.9, "HSE06-D3(BJ)": -4.2, "rev-vdW-DF2": -5.2, "RPBE": -14.1, "ωB97M-V": -5.2}, "spread_in_decades": 1.0}]}, {"of": "From the adsorbed complex over saddle 2. The molecule can desorb instead, so this doesn't rank gases by how readily they react.", "rates": [{"celsius": 100, "log10_per_second": {"r²SCAN+rVV10": -1.9, "CCSD(T) on a cluster": -2.2, "HSE06-D3(BJ)": -1.6, "rev-vdW-DF2": -1.9, "RPBE": null, "ωB97M-V": -2.7}, "spread_in_decades": 1.1}, {"celsius": 200, "log10_per_second": {"r²SCAN+rVV10": 0.8, "CCSD(T) on a cluster": 0.6, "HSE06-D3(BJ)": 1.0, "rev-vdW-DF2": 0.8, "RPBE": null, "ωB97M-V": 0.2}, "spread_in_decades": 0.8}, {"celsius": 300, "log10_per_second": {"r²SCAN+rVV10": 2.5, "CCSD(T) on a cluster": 2.4, "HSE06-D3(BJ)": 2.7, "rev-vdW-DF2": 2.6, "RPBE": null, "ωB97M-V": 2.0}, "spread_in_decades": 0.7}, {"celsius": 400, "log10_per_second": {"r²SCAN+rVV10": 3.7, "CCSD(T) on a cluster": 3.6, "HSE06-D3(BJ)": 3.9, "rev-vdW-DF2": 3.8, "RPBE": null, "ωB97M-V": 3.3}, "spread_in_decades": 0.6}]}, {"of": "Backwards from intermediate 1 over saddle 1. In RPBE another saddle or minimum gives a larger rise, so there the step is probably slower.", "rates": [{"celsius": 100, "log10_per_second": {"r²SCAN+rVV10": 5.4, "CCSD(T) on a cluster": null, "HSE06-D3(BJ)": 4.5, "rev-vdW-DF2": null, "RPBE": null, "ωB97M-V": null}}, {"celsius": 200, "log10_per_second": {"r²SCAN+rVV10": 7.0, "CCSD(T) on a cluster": null, "HSE06-D3(BJ)": 6.3, "rev-vdW-DF2": null, "RPBE": null, "ωB97M-V": null}}, {"celsius": 300, "log10_per_second": {"r²SCAN+rVV10": null, "CCSD(T) on a cluster": null, "HSE06-D3(BJ)": 7.5, "rev-vdW-DF2": null, "RPBE": null, "ωB97M-V": null}}]}]}, "notes": ["A separate search over sites and conformers found no product of this equation alone that lies more than 0.05 eV below this path's."], "states": {"about": "All of these are r²SCAN+rVV10's, unless a key names another method. An atom's number is its place in the cell, and a bonded neighbour is any atom within about 1.3 times the sum of the covalent radii, which at a saddle can be a mere contact. Energies count from the surface before the step, with any arriving gas far away. An imaginary wavenumber is from DFT's curvature along a direction that the optimiser's model gave, so its size is a lower limit. Stiff vibrations are the harmonic ones above 1300 cm⁻¹, of the atoms around the reacting bonds alone. A slab's gap and edges are those of the whole thin slab at its k-points, surface states and underside included, so they aren't the material's own. Where a molecule has no bound empty level, its LUMO is a state of its box. The dipole is the whole cell's, and is positive where its positive end is on top.", "in_order": [{"state": "the surface before the step", "is": "a minimum", "lengths_Å": {"N134–H137": 1.01}, "stiff_vibrations_per_cm": [1536, 3524, 3625], "bonded_neighbours_Å": {"N134": "H140 1.01, H137 1.01, Si86 1.73", "H137": "N134 1.01"}, "bader_charges_e": {"N134": -1.57, "H137": 0.36}, "gap_eV": {"r²SCAN+rVV10": 3.73, "HSE06-D3(BJ)": 4.21}, "band_edges_from_the_vacuum_eV": {"r²SCAN+rVV10": {"highest_filled": -4.25, "lowest_empty": -0.52}, "HSE06-D3(BJ)": {"highest_filled": -4.84, "lowest_empty": -0.63}}, "dipole_e_Å": 0.76}, {"state": "the arriving gas", "is": "a molecule of SiC₃H₉Cl", "lengths_Å": {"Si160–Cl173": 2.08}, "bonded_neighbours_Å": {"Si160": "C165 1.86, C169 1.86, C161 1.86, Cl173 2.08", "Cl173": "Si160 2.08"}, "bader_charges_e": {"Si160": 2.96, "Cl173": -0.81}, "homo_lumo_gap_eV": {"r²SCAN+rVV10": 7.09, "HSE06-D3(BJ)": 7.36}}, {"state": "the adsorbed complex", "is": "a minimum off the path, the lowest that was found with the gas whole, which may lie at another site", "energy_eV": -0.44, "lengths_Å": {"Si160–Cl173": 2.1, "Cl173–H140": 2.64, "Cl173–H147": 2.7}, "bonded_neighbours_Å": {"H140": "N134 1.01", "H147": "N143 1.01", "Si160": "C161 1.85, C169 1.86, C165 1.86, Cl173 2.10", "Cl173": "Si160 2.10"}, "bader_charges_e": {"H140": 0.38, "H147": 0.38, "Si160": 2.95, "Cl173": -0.8, "sum over the atoms from the gas": 0.0}, "gap_eV": {"r²SCAN+rVV10": 3.59, "HSE06-D3(BJ)": 4.01}, "dipole_e_Å": 0.86}, {"state": "the path's start", "is": "a minimum", "energy_eV": -0.36, "lengths_Å": {"Si160–N134": 3.95, "N134–H137": 1.01, "Si160–Cl173": 2.1, "H137–Cl173": 2.75}}, {"state": "saddle 1", "is": "a saddle", "energy_eV": 0.55, "lengths_Å": {"Si160–N134": 2.18, "N134–H137": 1.02, "Si160–Cl173": 2.3, "H137–Cl173": 2.42}, "angles_deg": {"H137–N134–Si160": 98, "Cl173–Si160–N134": 80}, "imaginary_wavenumber_per_cm": 88, "bonded_neighbours_Å": {"N134": "H137 1.02, H140 1.02, Si86 1.81, Si160 2.18", "H137": "N134 1.02", "Si160": "C169 1.88, C161 1.89, C165 1.90, N134 2.18, Cl173 2.30", "Cl173": "Si160 2.30"}, "bader_charges_e": {"N134": -1.59, "H137": 0.39, "Si160": 2.9, "Cl173": -0.78}, "gap_eV": {"r²SCAN+rVV10": 4.03, "HSE06-D3(BJ)": 4.57}, "dipole_e_Å": 0.17}, {"state": "intermediate 1", "is": "a minimum", "energy_eV": 0.01, "lengths_Å": {"Si160–N134": 1.86, "N134–H137": 1.04, "Si160–Cl173": 3.18, "H137–Cl173": 2.3}, "bonded_neighbours_Å": {"N134": "H137 1.04, H140 1.05, Si86 1.84, Si160 1.86", "H137": "N134 1.04", "Si160": "C165 1.86, C161 1.87, C169 1.87, N134 1.86", "Cl173": "none"}, "bader_charges_e": {"N134": -1.78, "H137": 0.44, "Si160": 2.97, "Cl173": -0.79}, "gap_eV": {"r²SCAN+rVV10": 4.19, "HSE06-D3(BJ)": 4.73}, "dipole_e_Å": 0.08}, {"state": "saddle 2", "is": "a saddle", "energy_eV": 0.6, "lengths_Å": {"Si160–N134": 1.77, "N134–H137": 1.85, "Si160–Cl173": 3.28, "H137–Cl173": 1.36}, "angles_deg": {"H137–N134–Si160": 82, "Cl173–Si160–N134": 71}, "imaginary_wavenumber_per_cm": 73, "bonded_neighbours_Å": {"N134": "H140 1.03, Si160 1.77, Si86 1.77", "H137": "Cl173 1.36", "Si160": "N134 1.77, C165 1.88, C161 1.88, C169 1.88", "Cl173": "H137 1.36"}, "bader_charges_e": {"N134": -1.98, "H137": 0.36, "Si160": 2.99, "Cl173": -0.45}, "gap_eV": {"r²SCAN+rVV10": 3.95, "HSE06-D3(BJ)": 4.46}, "dipole_e_Å": 0.42}, {"state": "the path's end", "is": "a minimum", "energy_eV": 0.2, "lengths_Å": {"Si160–N134": 1.72, "N134–H137": 4.57, "Si160–Cl173": 4.73, "H137–Cl173": 1.29}, "bonded_neighbours_Å": {"N134": "H140 1.03, Si86 1.72, Si160 1.72", "H137": "Cl173 1.29", "Si160": "N134 1.72, C165 1.87, C161 1.87, C169 1.88", "Cl173": "H137 1.29"}, "bader_charges_e": {"N134": -2.06, "H137": 0.32, "Si160": 3.03, "Cl173": -0.33}, "gap_eV": {"r²SCAN+rVV10": 3.76, "HSE06-D3(BJ)": 4.27}, "dipole_e_Å": 0.51}, {"state": "the surface after the step", "is": "a minimum", "lengths_Å": {"Si160–N134": 1.72}, "bonded_neighbours_Å": {"N134": "H140 1.03, Si86 1.72, Si160 1.72", "Si160": "N134 1.72, C165 1.87, C161 1.87, C169 1.87"}, "bader_charges_e": {"N134": -2.06, "Si160": 3.03}, "gap_eV": {"r²SCAN+rVV10": 3.8, "HSE06-D3(BJ)": 4.29}, "band_edges_from_the_vacuum_eV": {"r²SCAN+rVV10": {"highest_filled": -4.43, "lowest_empty": -0.63}, "HSE06-D3(BJ)": {"highest_filled": -5.02, "lowest_empty": -0.73}}, "dipole_e_Å": 0.61}, {"state": "the leaving gas", "is": "a molecule of HCl", "lengths_Å": {"H137–Cl173": 1.28}, "stiff_vibrations_per_cm": [2974], "bonded_neighbours_Å": {"H137": "Cl173 1.28", "Cl173": "H137 1.28"}, "bader_charges_e": {"H137": 0.29, "Cl173": -0.29}, "homo_lumo_gap_eV": {"r²SCAN+rVV10": 7.77, "HSE06-D3(BJ)": 8.29}}]}, "structures": {"about": "Positions in Å of the reacting groups and the atoms that hold them, with the vacuum along +z. The slab is periodic in its plane, so two bonded atoms may be printed a cell apart. The minima and saddles are r²SCAN+rVV10's.", "the path's start": "Si86 1.54 9.81 13.01; N134 2.12 8.99 14.42; H137 2.15 9.57 15.25; H140 1.81 8.05 14.60; Si160 1.33 9.71 18.22; C161 -0.20 9.29 17.27; H162 0.06 8.92 16.27; H163 -0.76 8.50 17.78; H164 -0.85 10.15 17.14; C165 0.95 10.21 19.98; H166 0.49 9.37 20.51; H167 1.86 10.49 20.51; H168 0.27 11.05 20.00; C169 2.60 8.36 18.14; H170 3.52 8.65 18.67; H171 2.22 7.45 18.60; H172 2.87 8.13 17.11; Cl173 2.18 11.40 17.30", "saddle 1": "Si86 1.55 9.83 13.02; N134 2.01 8.88 14.49; H137 3.00 8.66 14.39; H140 1.56 7.97 14.35; Si160 1.95 9.12 16.65; C161 0.08 9.21 16.41; H162 -0.25 10.14 15.92; H163 -0.25 8.37 15.81; H164 -0.42 9.16 17.38; C165 2.04 10.21 18.20; H166 1.20 9.99 18.87; H167 2.98 10.09 18.74; H168 1.97 11.27 17.93; C169 2.35 7.34 17.07; H170 3.19 7.29 17.76; H171 1.48 6.86 17.53; H172 2.62 6.75 16.18; Cl173 4.11 9.80 16.22", "saddle 2": "Si86 1.51 9.81 13.09; N134 1.92 8.91 14.55; H137 3.44 9.46 15.45; H140 2.04 7.94 14.22; Si160 1.30 8.78 16.21; C161 -0.42 8.15 16.63; H162 -1.19 8.92 16.61; H163 -0.76 7.29 16.04; H164 -0.33 7.81 17.67; C165 1.32 10.48 17.00; H166 0.31 10.90 16.97; H167 1.61 10.42 18.05; H168 2.00 11.18 16.51; C169 2.37 7.44 16.99; H170 2.54 7.65 18.05; H171 1.83 6.49 16.93; H172 3.34 7.31 16.51; Cl173 4.39 9.85 16.34", "the path's end": "Si86 1.52 9.81 13.05; N134 1.96 8.87 14.41; H137 5.37 10.16 17.17; H140 1.84 7.89 14.13; Si160 2.13 8.98 16.12; C161 0.91 7.84 16.95; H162 -0.12 8.14 16.74; H163 1.03 6.82 16.58; H164 1.04 7.82 18.04; C165 1.86 10.71 16.76; H166 0.79 10.94 16.77; H167 2.23 10.81 17.79; H168 2.35 11.47 16.15; C169 3.84 8.36 16.59; H170 4.06 8.48 17.66; H171 3.93 7.30 16.35; H172 4.63 8.84 16.00; Cl173 6.11 11.18 17.40"}, "run_times": ["search for the step's paths with the learned potential PET-MAD and D3(BJ) (173 atoms): 12,841 s on 16 vCPUs (Intel Xeon).", "first guesses at the step's saddles with the learned potential PET-MAD and D3(BJ) (173 atoms): 639 s on 16 vCPUs (Intel Xeon).", "searches for saddles and their ends with a learned potential, and not DFT, 3 runs (173 atoms): 39 to 483 s each on one shared H100.", "turning groups about their bonds, with no energies: 3 s on 4 vCPUs (AMD EPYC).", "relaxations with a learned potential, and not DFT, 2 runs (171 to 173 atoms): 35 to 44 s each on one shared H100.", "checks of the proposed structures with the learned potential PET-MAD and D3(BJ), 2 runs (173 atoms): 66 to 231 s each on 8 vCPUs (AMD EPYC, Intel Xeon).", "r²SCAN+rVV10 relaxation in our DFT code, with the learned potential PET-MAD choosing the steps, 10 runs (159 to 173 atoms): 34 to 169 s each on 16 vCPUs (AMD EPYC).", "r²SCAN+rVV10 single point in our DFT code, with a search for lower electronic states, 15 runs (159 to 173 atoms): 48 to 105 s each on 16 vCPUs (AMD EPYC, Intel Xeon).", "r²SCAN+rVV10 relaxation of a molecule in our DFT code, with the learned potential PET-MAD choosing the steps, 2 runs (2 to 14 atoms): 19 to 22 s each on 8 vCPUs (AMD EPYC).", "r²SCAN+rVV10 single point of a molecule in our DFT code, with a search for lower electronic states, 2 runs (2 to 14 atoms): 15 to 30 s each on 8 vCPUs (AMD EPYC).", "r²SCAN+rVV10 search for saddles and their ends in our DFT code, with the learned potential PET-MAD choosing the steps (173 atoms): 1,912 s on 16 vCPUs (AMD EPYC).", "search for the lowest product with the learned potential PET-MAD and D3(BJ) (173 atoms): 1,286 s on 16 vCPUs (AMD EPYC).", "rev-vdW-DF2 single point of a molecule in our DFT code, with a search for lower electronic states, 2 runs (2 to 14 atoms): 29 s each on 8 vCPUs (AMD EPYC, Intel Xeon).", "RPBE single point of a molecule in our DFT code, with a search for lower electronic states, 2 runs (2 to 14 atoms): 11 to 21 s each on 8 vCPUs (AMD EPYC).", "HSE06-D3(BJ) single point of a molecule in our DFT code, with a search for lower electronic states, 2 runs (2 to 14 atoms): 31 to 35 s each on 8 vCPUs (AMD EPYC, Intel Xeon).", "ωB97M-V single point of a molecule in our DFT code, with a search for lower electronic states, 2 runs (2 to 14 atoms): 39 to 110 s each on 8 vCPUs (AMD EPYC).", "rev-vdW-DF2 single point in our DFT code, with a search for lower electronic states, 2 runs (159 to 173 atoms): 31 to 69 s each on 16 vCPUs (AMD EPYC).", "RPBE single point in our DFT code, with a search for lower electronic states, 2 runs (159 to 173 atoms): 21 to 51 s each on 16 vCPUs (AMD EPYC, Intel Xeon).", "HSE06-D3(BJ) single point in our DFT code, with a search for lower electronic states (159 atoms): 18 s on one H200.", "ωB97M-V single point in our DFT code, with a search for lower electronic states, 2 runs (159 to 173 atoms): 23 to 33 s each on one H200.", "rev-vdW-DF2 single points on 5 structures in our DFT code, with a search for lower electronic states (173 atoms): 281 s on 16 vCPUs (AMD EPYC).", "RPBE single points on 5 structures in our DFT code, with a search for lower electronic states (173 atoms): 216 s on 16 vCPUs (AMD EPYC).", "HSE06-D3(BJ) single points on 5 structures in our DFT code, with a search for lower electronic states (173 atoms): 79 s on one H100.", "ωB97M-V single points on 5 structures in our DFT code, with a search for lower electronic states (173 atoms): 114 s on one H200.", "r²SCAN+rVV10 force constants by finite differences in our DFT code, 7 runs (159 to 173 atoms): 237 to 1,334 s each on 16 vCPUs (AMD EPYC).", "r²SCAN+rVV10 force constants by finite differences in our DFT code, 2 runs (2 to 14 atoms): 52 to 352 s each on 8 vCPUs (AMD EPYC, Intel Xeon).", "HSE06-D3(BJ) single point in our DFT code, with a search for lower electronic states (173 atoms): 16 s on one H100.", "single points of a molecule or a capped cluster in HSE06-D3(BJ), ωB97M-V, r²SCAN+rVV10, in a triple-zeta basis, in our DFT code, 9 runs (2 to 21 atoms): 5 to 23 s each on 8 vCPUs (AMD EPYC).", "CCSD(T) of a molecule or a capped cluster in a triple-zeta basis, with MP2 in a quadruple-zeta one, in our DFT code, 3 runs (2 to 14 atoms): 8 to 84 s each on 8 vCPUs (AMD EPYC).", "CCSD(T) of a molecule or a capped cluster in a triple-zeta basis, with MP2 in a quadruple-zeta one, in our DFT code, 6 runs (19 to 21 atoms): 66 to 197 s each on 16 vCPUs (AMD EPYC, Intel Xeon)."]}